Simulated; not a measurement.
{"formula": "Ti4NiRu3", "space_group": "Pmmm", "property": "magnetic ground state among collinear orders", "method": {"name": "r²SCAN", "program": "dft", "known_error": "On metals of V to Ni other than oxides and halides in our tests, it told rightly whether a magnet has a net moment or is an antiferromagnet in 82 of 96, made strong magnets' net moments 14% too large on average, and gave moments to 13 of 22 that have no magnetic order. Its competing phases and elements may have used any of our builds. Put on one zero, their energies agreed within 0.13 meV per atom in nine of ten, but about one magnetic run in fifty ended in another state."}, "notes": ["The moments are spins alone, and a site's is that within a sphere whose radius is about 0.4 of its atom's shortest bond.", "Plain r²SCAN's moments in the antiferromagnetic metals that we tested were about right where the measured ones are large, but 1 to 2 μB too high where those are about 2 μB or less. Plain r²SCAN also gives moments, small or large, to many metals that have no magnetic order."], "caution": "Some of these results are doubtful; see the notes after them.", "structure": {"cell": {"a": 3.072, "b": 4.301, "c": 8.607}, "sites": [["Ti", "1a", 0, 0, 0], ["Ti", "1c", 0, 0, 0.5], ["Ti", "2r", 0, 0.5, 0.2474], ["Ni", "1f", 0.5, 0.5, 0], ["Ru", "1h", 0.5, 0.5, 0.5], ["Ru", "2s", 0.5, 0, 0.2471]], "relaxed_in": "r²SCAN", "starting_structure": "a calculated one from the Alexandria database"}, "values": {"magnetic_order": "antiferromagnetic", "kind_of_order_is_decided_in_this_method": true, "net_moment_μB_per_formula_unit": 0.0, "site_moments_μB": {"Ni": [0.78, -0.78]}, "list_of_orders": [{"order": "the ground state's order (spins opposed in all of the Ni–Ni pairs at 3.07 Å and all at 4.30 Å)", "energy_meV_per_magnetic_atom": -23}, {"order": "spins opposed in none of the Ni–Ni pairs at 3.07 Å, none at 4.30 Å and all of the Ti1–Ti1 pairs at 8.61 Å (0.3 μB on Ti)", "energy_meV_per_magnetic_atom": -6.3}, {"order": "spins opposed in all of the Ni–Ni pairs at 3.07 Å and none at 4.30 Å", "energy_meV_per_magnetic_atom": -3.5}, {"order": "parallel spins (0.3 μB on Ti)", "energy_meV_per_magnetic_atom": 0}]}, "ground_state": {"method": "r²SCAN", "program": "dft", "energy_above_hull_meV_per_atom": 31}, "notes_on_the_results": {"notes": ["By their coarse meshes of k-points, the list's energies can be several meV off.", "Spins are opposed in all of the Ni–Ni pairs at 3.07 Å and in all at 4.30 Å. The spins form alternating (111) layers, 2.4 Å apart.", "This is the lowest state found from 13 collinear starts. The list's distances and energies, per Ni, are from rougher runs with fewer k-points, on the structure relaxed from parallel spins. With the full k-points, and relaxed only where that promised a gain, this state lies 21 meV per Ni below parallel spins. Relaxing this order promised next to no gain, so its structure is the one to which the parallel start relaxed. The list leaves out further states, from −14.3 up."]}}